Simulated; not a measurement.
{"formula": "NbVMo2B4", "space_group": "Amm2", "property": "relaxed structure and formation energy", "method": {"name": "r²SCAN", "program": "dft", "known_error": "On alloys and other crystals with few anions or none in our tests, it missed measured formation enthalpies by 0.05 eV per atom and volumes by 1.5% on average. Its competing phases and elements may have used any of our builds. Put on one zero, their energies agreed within 0.13 meV per atom in nine of ten, but about one magnetic run in fifty ended in another state."}, "notes": ["A learned potential took the relaxation's first steps, and DFT finished it. No distortion of lower symmetry was looked for, except any that an order of spins or orbitals brings, so the crystal may be unstable against one.", "The hull is built from a list of measured and predicted phases of these elements, in the same method. Most of those were relaxed by a learned potential and then loosely by DFT, which in a few left the potential's cell as it was.", "In our tests the cohesive energies of 22 transition metals missed by 0.4 eV per atom on average, and a compound carries its elements' errors in proportion.", "The states at the Fermi level are averaged over about 0.1 eV.", "A label such as B1 counts that element's sites, in the structure's order.", "Our list of phases has no other structure of this formula, so none was compared."], "structure": {"cell": {"a": 6.145, "b": 3.169, "c": 8.43}, "sites": [["Nb", "2a", 0, 0, 0], ["V", "2b", 0.5, 0, 0.002], ["Mo", "4c", 0.256, 0, 0.2918], ["B", "2a", 0, 0, 0.7069], ["B", "2b", 0.5, 0, 0.7031], ["B", "4c", 0.2578, 0, 0.5844]], "relaxed_in": "r²SCAN", "before_relaxation": {"source": "a calculated one, made by putting other elements into a structure from the Materials Project or the Crystallography Open Database and relaxing it with the learned potential PET-OMat", "space_group": "Amm2", "cell": {"a": 6.179, "b": 3.177, "c": 8.467}, "sites": [["Nb", "2a", 0, 0, 0], ["V", "2b", 0.5, 0, 0.0023], ["Mo", "4c", 0.2571, 0, 0.292], ["B", "2a", 0, 0, 0.7079], ["B", "2b", 0.5, 0, 0.7029], ["B", "4c", 0.2582, 0, 0.5854]]}}, "values": {"formation_energy_eV_per_atom": -0.698, "energy_above_hull_meV_per_atom": 17, "cohesive_energy_eV_per_atom": 6.59, "band_gap_eV": 0.0, "states_at_fermi_level_per_eV_per_atom": 0.44, "unenhanced_sommerfeld_coefficient_mJ_per_K2_per_mol_of_atoms": 1.03, "density_g_per_cm3": 7.67, "volume_Å3_per_atom": 10.26, "magnetic_order": "none", "dimensions_of_bonding": 3, "is_polar": true, "nearest_neighbours_Å": {"B–B": 1.79, "V–B": 2.28, "Mo–B": 2.31, "Nb–B": 2.35}, "neighbours": {"Nb": "7 B (4 at 2.35, 2 at 2.36 and 1 at 2.47 Å), 6 Mo (4 at 2.84 and 2 at 2.92 Å), 2 V at 3.07 Å and 2 Nb at 3.17 Å", "V": "7 B (4 at 2.28, 2 at 2.32 and 1 at 2.52 Å), 6 Mo (4 at 2.81 and 2 at 2.87 Å), 2 Nb at 3.07 Å and 2 V at 3.17 Å", "Mo": "7 B at 2.31 to 2.47 Å, 3 V (2 at 2.81 and 1 at 2.87 Å), 3 Nb (2 at 2.84 and 1 at 2.92 Å) and 4 Mo (1 at 3.00, 1 at 3.15 and 2 at 3.17 Å)", "B1": "2 B at 1.89 Å (114° apart), 4 Mo at 2.34 Å and 3 Nb (2 at 2.36 and 1 at 2.47 Å)", "B2": "2 B at 1.79 Å (112° apart), 4 Mo at 2.31 Å and 3 V (2 at 2.32 and 1 at 2.52 Å)", "B3": "2 B at 1.79 and 1.89 Å (113° apart), 2 V at 2.28 Å, 2 Nb at 2.35 Å and 3 Mo (2 at 2.36 and 1 at 2.47 Å)"}, "lowest_mixture_of_other_formulas": [{"formula": "NbMoB2", "space_group": "Amm2", "share_of_atoms": 0.5, "formation_energy_eV_per_atom": -0.694, "structure_is_by_analogy": true}, {"formula": "VMoB2", "space_group": "Amm2", "share_of_atoms": 0.5, "formation_energy_eV_per_atom": -0.737, "structure_is_by_analogy": true}], "energy_above_that_mixture_meV_per_atom": 17}, "notes_on_the_results": {"notes": ["The formation energy is relative to bcc Nb, bcc V, bcc Mo and α-rhombohedral B.", "No lower state came from starting with parallel or opposed spins."]}, "run_times": {"relaxation_and_ground_state": ["r²SCAN single point, 8 runs (8 atoms): from 8 s (120 k-points, spin-polarised) to 23 s (1,024 k-points) on 4 vCPUs (AMD EPYC), summing to 1.9 min.", "r²SCAN single point, 4 runs (16 atoms, spin-polarised, light settings): from 8 s (216 k-points) to 20 s (240 k-points) on 16 vCPUs, summing to 54 s.", "r²SCAN relaxation (8 atoms, 480 k-points, 6 steps): 9 s on 16 vCPUs (AMD EPYC).", "r²SCAN single point with band energies (8 atoms, 540 k-points, bands at 426 k-points): 6 s on 16 vCPUs (AMD EPYC).", "Together these used 26 vCPU-minutes."]}}